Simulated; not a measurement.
{"formula": "Cs2KAlAs2", "space_group": "Ibam", "property": "spin–orbit splittings at the band edges", "method": {"name": "r²SCAN with spin–orbit coupling", "program": "dft", "known_error": "In our tests on 11 semiconductors with no atom heavier than tellurium, r²SCAN's split-off energies were typically 5% under the measured ones (in Carrier and Wei, arXiv:cond-mat/0403409), while its gaps are usually too narrow, and its spin splittings have had only one test against measurement (Sakano et al., arXiv:1205.3005)."}, "notes": ["The bands, and so the gap, were made self-consistent with spin–orbit coupling, with no atom moved.", "The crystal has an inversion, which with time reversal keeps every level twofold, so no band's spins are split.", "Coordinates of k are in the reciprocal axes of the conventional cell.", "The remaining notes are on the crystal's structure and ground state.", "The gap in r²SCAN+rVV10 is typically 20 to 30% too narrow, by our tests."], "structure": {"cell": {"a": 7.573, "b": 15.84, "c": 6.726}, "sites": [["Cs", "8j", 0.2486, 0.3235, 0], ["K", "4a", 0, 0, 0.25], ["Al", "4b", 0.5, 0, 0.25], ["As", "8j", 0.1787, 0.5852, 0]], "relaxed_in": "r²SCAN+rVV10", "starting_structure": "a calculated one from the Alexandria database"}, "values": {"r²SCAN_gap_without_the_coupling_eV": 1.33, "r²SCAN_gap_with_the_coupling_eV": 1.33, "valence_top_at": "near k = (0, 0.33, 0)", "conduction_bottom_at": "Γ", "valence_spin_splitting_meV": 0, "valence_spin_splitting_coefficient_α_eV_Å": 0, "conduction_spin_splitting_meV": 0, "conduction_spin_splitting_coefficient_α_eV_Å": 0}, "ground_state": {"method": "r²SCAN+rVV10", "program": "dft", "energy_above_hull_meV_per_atom": 0, "magnetic_order": "none"}, "notes_on_the_results": {"notes": ["Without the coupling, neither edge is a threefold level that lies clear of the other bands, so no split-off energy is given."]}, "run_times": {"this_property": ["r²SCAN single point, 2 runs (12 atoms): 6 s (32 k-points) and 9 s (96 k-points) on 4 vCPUs (AMD EPYC).", "r²SCAN single point with band energies, 2 runs (12 atoms, 32 k-points): 7 s (bands at 11 k-points) and 9 s (bands at 30 k-points) on 4 vCPUs (AMD EPYC).", "r²SCAN+SOC single point with band energies (12 atoms, 32 k-points, with a search for the band edges over many further k-points): 47 s on 16 vCPUs (Intel Xeon).", "Together these used 15 vCPU-minutes."]}}